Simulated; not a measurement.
{"formula": "KVO2(HPO4)", "space_group": "Pbca", "property": "orbital make-up of the electronic states", "method": {"name": "r²SCAN, with Löwdin's projections of the states", "program": "our DFT code", "known_error": "In our tests on 61 crystals, our DFT code and VASP agreed within 0.05 eV on a centre and 1 point on a share nine times in ten, but another choice of orbitals often changes a share by 10 to 60% of itself, and typically moves a centre by 0.1 eV, or by 0.3 for an early metal's d and 0.7 for a metal's p."}, "notes": ["Our DFT code projects the states on free atoms' orbitals, made orthogonal by Löwdin's method, and our own script averages over energy, so counts and shares are approximate.", "A shell's centre is the mean energy of the middle 80% of its filled states, over all its element's atoms, and its marks are the means around their 10% and 90% points. Its count includes its share of the bonds, so a formally empty shell has one too.", "What a shell has below the lowest energy that is counted, as in the 2s bands of N, O and F, is left out, so its count can be short.", "Energies are from the valence-band top, and states are counted down to −12 eV, or −17 for K 3p. A shell may have gaps between its marks, so its centre is a mean and needn't be a level. Weight in a distant band can pull a mark far out, and the centre too.", "The shares of the highest filled and the lowest empty state are means over any states that are degenerate with them. Those within 0.3 eV can differ, since a flatter band nearby can outweigh that state.", "The rest of the states lies in shells that aren't named, such as most elements' outer s, or in no orbital, as between the atoms. Most metals' empty p shells aren't projected on, so their neighbours' counts and shares take in part of that weight.", "The remaining notes are on the crystal's structure and ground state.", "In a chromate or an alkali metal's vanadate, the gap in r²SCAN can be too wide, as four were by 15 to 23% in our tests."], "values": {"filled_shells": {"K 3p": {"electrons_per_atom": 6.0, "centre_eV": -10.67, "lower_mark_eV": -10.7, "upper_mark_eV": -10.6}, "V 3d": {"electrons_per_atom": 2.9, "centre_eV": -3.22, "lower_mark_eV": -5.0, "upper_mark_eV": -1.5}, "H 1s": {"electrons_per_atom": 0.4, "centre_eV": -7.53, "lower_mark_eV": -8.9, "upper_mark_eV": -4.1}, "P 3p": {"electrons_per_atom": 1.1, "centre_eV": -4.88, "lower_mark_eV": -7.0, "upper_mark_eV": -2.0}, "O 2p": {"electrons_per_atom": 4.9, "centre_eV": -2.4, "lower_mark_eV": -5.9, "upper_mark_eV": -0.4}}, "shares_within_0.3_eV_of_the_valence_band_top_percent": {"O 2p": 97, "V 3d": 1, "the rest": 1}, "shares_within_0.3_eV_of_the_conduction_band_bottom_percent": {"V 3d": 79, "O 2p": 18, "the rest": 2}, "shares_of_the_highest_filled_state_percent": {"O 2p": 98, "the rest": 1}, "shares_of_the_lowest_empty_state_percent": {"V 3d": 82, "O 2p": 16, "the rest": 2}}, "structure": {"cell": {"a": 6.69, "b": 9.189, "c": 16.92}, "sites": [["K", "8c", 0.2297, 0.187, 0.1053], ["V", "8c", 0.0209, 0.5502, 0.7597], ["H", "8c", 0.2089, 0.1019, 0.4578], ["P", "8c", 0.1978, 0.1115, 0.9068], ["O", "8c", 0.0301, 0.1199, 0.2771], ["O", "8c", 0.0356, 0.0451, 0.8528], ["O", "8c", 0.1076, 0.634, 0.8581], ["O", "8c", 0.1276, 0.2477, 0.9471], ["O", "8c", 0.2227, 0.106, 0.7229], ["O", "8c", 0.2424, 0.5011, 0.474]], "relaxed_in": "r²SCAN", "starting_structure": "a calculated one from the Materials Project"}, "ground_state": {"method": "r²SCAN", "program": "our DFT code", "energy_above_hull_meV_per_atom": 0, "magnetic_order": "none"}, "notes_on_the_results": {"notes": ["The highest energy at which K 3p holds most of the states is −10.59 eV, and the next band begins 1.55 eV above that."]}, "run_times": {"this_property": ["Our DFT code, r²SCAN single point with density of states (80 atoms, 36 k-points, 216-point k-mesh for the density of states): 7.6 min on 16 vCPUs (Intel Xeon)."]}}